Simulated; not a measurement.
{"formula": "Bi2WO6", "space_group": "Pca2_1", "property": "spin–orbit splittings at the band edges", "method": {"name": "r²SCAN with spin–orbit coupling", "program": "dft", "known_error": "In our tests on 11 semiconductors with no atom heavier than tellurium, r²SCAN's split-off energies were typically 5% under the measured ones (in Carrier and Wei, arXiv:cond-mat/0403409), while its gaps are usually too narrow, and its spin splittings have had only one test against measurement (Sakano et al., arXiv:1205.3005)."}, "notes": ["The bands, and so the gap, were made self-consistent with spin–orbit coupling, with no atom moved.", "The ground state's gap with the coupling is from another run, whose band edges were sought in another way.", "Coordinates of k are in the reciprocal axes of the conventional cell."], "structure": {"cell": {"a": 5.48, "b": 16.569, "c": 5.5}, "sites": [["Bi", "4a", 0.0228, 0.0768, 0], ["Bi", "4a", 0.0242, 0.5768, 0.4917], ["W", "4a", -0.0042, 0.7503, 0.0297], ["O", "4a", 0.0701, 0.1422, 0.6092], ["O", "4a", 0.0755, 0.643, 0.0977], ["O", "4a", 0.2149, 0.7694, 0.7952], ["O", "4a", 0.2283, 0.2688, 0.8498], ["O", "4a", 0.2356, 1.0003, 0.2863], ["O", "4a", 0.2352, 0.5005, 0.7766]], "relaxed_in": "r²SCAN", "starting_structure": "a measured one from the Crystallography Open Database"}, "values": {"r²SCAN_gap_without_the_coupling_eV": 2.57, "r²SCAN_gap_with_the_coupling_eV": 2.5, "valence_top_at": "near k = (0.08, 0, 0)", "conduction_bottom_at": "near k = (0.16, 0.04, 0)", "valence_spin_splitting_meV": 4, "valence_spin_splitting_coefficient_α_eV_Å": "under 0.05", "conduction_spin_splitting_meV": 190, "conduction_spin_splitting_coefficient_α_eV_Å": 0.63}, "ground_state": {"method": "r²SCAN", "program": "dft", "energy_above_hull_meV_per_atom": 0, "magnetic_order": "none"}, "notes_on_the_results": {"notes": ["Without the coupling, neither edge is a threefold level that lies clear of the other bands, so no split-off energy is given.", "Spins at the valence edge: the band's two branches lie 4.1 meV apart. The edge lies 0.096 Å⁻¹ from Γ, where time reversal makes them meet, and 1.0 meV higher than the band there. Near Γ they have no splitting that is linear in k, or one with a coefficient under 0.05 eV Å.", "Spins at the conduction edge: the next level's spin isn't opposed to the edge's. The edge and the nearest level with an opposed spin lie 191 meV apart. The edge lies 0.180 Å⁻¹ from Γ, where time reversal makes them meet, and 86 meV lower than the band there. Near Γ they part by 2αk, with a linear coefficient α of 0.63 eV Å along [1 0 0] and next to nothing across it. The spins keep mostly to one axis, along [0 1 0]. Their component along it makes up 99% of their squared length, with each direction of k weighted by its splitting squared. By the same measure, Rashba's pattern makes up 40%.", "The remaining notes are on the crystal's structure and ground state.", "Without spin–orbit coupling, a wide gap in r²SCAN of an oxide of Bi is typically within about 10% of the measured edge of absorption."]}, "run_times": {"this_property": ["r²SCAN+SOC single point with band energies (36 atoms, 18 k-points, with a search for the band edges over many further k-points): 3.6 min on 16 vCPUs (AMD EPYC)."]}}